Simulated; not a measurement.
{"formula": "YRh4ZnGa2", "space_group": "P4/mmm", "property": "orbital make-up of the electronic states", "method": {"name": "r²SCAN, with Löwdin's projections of the states", "program": "our DFT code", "known_error": "In our tests on 61 crystals, our DFT code and VASP agreed within 0.05 eV on a centre and 1 point on a share nine times in ten, but another choice of orbitals often changes a share by 10 to 60% of itself, and typically moves a centre by 0.1 eV, or by 0.3 for an early metal's d and 0.7 for a metal's p."}, "notes": ["Our DFT code projects the states on free atoms' orbitals, made orthogonal by Löwdin's method, and our own script averages over energy, so counts and shares are approximate.", "A shell's centre is the mean energy of the middle 80% of its filled states, over all its element's atoms, and its marks are the means around their 10% and 90% points. Its count includes its share of the bonds, so a formally empty shell has one too.", "In our tests against measurement (in arXiv:1505.05245 and arXiv:2007.11150), r²SCAN put the d states of Zn and Cd 1.6 to 3.2 eV too high.", "Energies are from the Fermi level, and states are counted down to −12 eV, or −17 for Y 4d, Zn 3d, Ga 4s and Ga 4p. A shell may have gaps between its marks, so its centre is a mean and needn't be a level. Weight in a distant band can pull a mark far out, and the centre too.", "Densities of states are of both spins, and are converged to about 5%, except beside narrow peaks and in dips. Those at the Fermi level are averaged over about 0.1 eV, so beside a steep edge they take in its tail.", "The rest of the states lies in shells that aren't named, such as most elements' outer s, or in no orbital, as between the atoms. Most metals' empty p shells aren't projected on, so their neighbours' counts and shares take in part of that weight.", "The d shell of Y is wide enough to take in part of the neighbours' states, so its weight in the filled states and at the Fermi level can be too high."], "values": {"filled_shells": {"Y 4d": {"electrons_per_atom": 2.2, "centre_eV": -3.2, "lower_mark_eV": -6.7, "upper_mark_eV": -1.0}, "Rh 4d": {"electrons_per_atom": 8.5, "centre_eV": -2.46, "lower_mark_eV": -4.5, "upper_mark_eV": -1.1}, "Zn 3d": {"electrons_per_atom": 10.0, "centre_eV": -7.12, "lower_mark_eV": -7.4, "upper_mark_eV": -6.3}, "Ga 4s": {"electrons_per_atom": 1.1, "centre_eV": -7.19, "lower_mark_eV": -8.6, "upper_mark_eV": -2.7}, "Ga 4p": {"electrons_per_atom": 2.2, "centre_eV": -3.55, "lower_mark_eV": -6.1, "upper_mark_eV": -1.1}}, "states_at_the_fermi_level_per_eV_per_atom": 0.19, "mean_states_per_eV_per_atom_in_ranges_from_the_fermi_level": {"−1.5 to 0 eV": 0.81, "−0.3 to 0 eV": 0.27, "0 to 0.3 eV": 0.16, "0 to 1.5 eV": 0.38}, "shares_at_the_fermi_level_percent": {"Rh 4d": 64, "Ga 4p": 14, "Y 4d": 8, "Ga 4s": 3, "Zn 3d": 1, "the rest": 9}, "states_at_the_fermi_level_per_eV_per_atom_of_its_element": {"Y 4d": 0.13, "Rh 4d": 0.25, "Zn 3d": 0.014, "Ga 4s": 0.027, "Ga 4p": 0.11}}, "structure": {"cell": {"a": 4.35, "c": 6.283}, "sites": [["Y", "1a", 0, 0, 0], ["Rh", "4i", 0, 0.5, 0.2709], ["Zn", "1d", 0.5, 0.5, 0.5], ["Ga", "1b", 0, 0, 0.5], ["Ga", "1c", 0.5, 0.5, 0]], "relaxed_in": "r²SCAN", "starting_structure": "a calculated one from the Open Quantum Materials Database"}, "ground_state": {"method": "r²SCAN", "program": "our DFT code", "energy_above_hull_meV_per_atom": 30, "magnetic_order": "none"}, "notes_on_the_results": {"notes": ["Within 1.5 eV of the Fermi level the density of states, per eV and atom and averaged over about 0.1 eV, is highest (1.65) at −1.25 eV. Within 1.5 eV of the Fermi level it is lowest (0.16) at +0.15 eV."]}, "run_times": {"this_property": ["Our DFT code, r²SCAN single point with density of states (8 atoms, 384 k-points, 2,475-point k-mesh for the density of states): 13 s on 16 vCPUs (AMD EPYC)."]}}